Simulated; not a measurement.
{"formula": "Gd6PuO12", "space_group": "R-3", "property": "band gap", "method": {"name": "HSE06, without phonons or spin–orbit coupling", "program": "dft", "known_error": "We have no test on such magnets, and in our tests on four magnetic dioxides of actinides HSE06 missed the measured gap by 0.3 eV on average."}, "notes": ["Whether the gap is direct is judged in the zone of the magnetic cell, which is twice as large as the crystal's primitive cell and folds its bands.", "Spin–orbit coupling, which is left out, splits a partly filled f shell, and may change this gap markedly.", "The remaining notes are on the crystal's structure and ground state.", "A partly filled 5f shell has several states in r²SCAN, and a calculation can end in one that is up to 0.1 eV per atom above the lowest, with another gap and another ranking of the magnetic orders.", "r²SCAN puts the filled 5f levels of plutonium too high and the empty ones too low, so the real gap may be much wider than r²SCAN's, as it was by 1.5 to 2 eV in our tests of three dioxides.", "r²SCAN can choose the wrong magnetic order, or give one to a crystal that really has none."], "caution": "The crystal's structure or ground state is in some doubt; see the notes after the results.", "values": {"band_gap_eV": 2.75, "gap_type": "indirect, but nearly direct", "least_direct_gap_eV": 2.77, "band_gap_with_spin_orbit_eV": null}, "structure": {"cell": {"a": 10.035, "c": 9.528}, "sites": [["Gd", "18f", 0.041, 0.2533, 0.6429], ["Pu", "3a", 0, 0, 0], ["O", "18f", 0.0327, 0.2227, 0.4], ["O", "18f", 0.04, 0.1945, 0.8891]], "relaxed_in": "r²SCAN", "starting_structure": "a guess, made by putting other elements into another crystal's structure, and relaxing or resizing it with learned potentials"}, "ground_state": {"method": "r²SCAN", "program": "dft", "energy_above_hull_meV_per_atom": 0, "band_gap_eV": 1.03, "band_gap_with_spin_orbit_eV": 0.93, "magnetic_order": "antiferromagnetic", "kind_of_order_is_decided_in_this_method": false}, "notes_on_the_results": {"notes": ["HSE06 with spin–orbit coupling isn't set up here for magnets. The change that the coupling makes in r²SCAN would leave a gap of 2.66 eV, but what it does to this partly filled shell there needn't hold in HSE06.", "The remaining notes are on the crystal's structure and ground state.", "The ground state's moments on plutonium are the spins alone, without the orbital moments that spin–orbit coupling brings. The real moments on plutonium, and their order, may be quite different, or they may vanish.", "In its magnetic order, a distortion strains the crystal by up to 0.4% and shifts atoms by up to 0.02 Å, which is averaged out in the structure that is given.", "A run with spin–orbit coupling can settle in several states, so it was started both afresh and from the saved density of a run without the coupling. The start from the density gives the values with the coupling, since it ended 77 meV per Pu atom below the fresh start, which had a gap of 1.11 eV. A further start, from very small moments on Pu, ended no lower. These starts can't rule out a still lower state. Each run that read the density was on the DFT code, and its time includes a repeat of the run that saved it."]}, "run_times": {"this_property": ["HSE06 single point with band energies, 2 runs (38 atoms, 18 k-points, bands at 7 k-points, spin-polarised): 31 to 45 min each on 32 vCPUs (Intel Xeon).", "PBEsol+U single point, 2 runs (38 atoms, 9 k-points, spin-polarised): 58 to 78 s each on 4 vCPUs (Intel Xeon).", "PBEsol+U search for the lowest filling of the orbitals (38 atoms, 9 k-points, spin-polarised, light settings): 4.4 min on 16 vCPUs (Intel Xeon).", "Together these used 42 vCPU-hours."]}}